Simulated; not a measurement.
{"formula": "Mg2Ni5B2As", "space_group": "P4/mbm", "property": "plasma frequency and Fermi velocity", "method": {"name": "r²SCAN", "program": "The DFT code and BoltzTraP2 26.3.1", "known_error": "In our tests on 28 metals, its plasma frequencies missed the measured ones by 13% in the median and were mostly too high, most of all in the magnets Fe and FeSn, at 1.7 and 2.6 times the measured."}, "notes": ["BoltzTraP2 interpolated the bands from 255 irreducible k-points. The sums over the Fermi surface are at 300 K, without spin–orbit coupling. The plasma frequency is Drude's, unscreened. All electrons are taken to have one mean free path λ, which isn't calculated. Correlations that make electrons heavier are left out."], "structure": {"cell": {"a": 8.621, "c": 2.967}, "sites": [["Mg", "4g", 0.1755, 0.6755, 0], ["Ni", "2c", 0, 0.5, 0.5], ["Ni", "8j", 0.0694, 0.2218, 0.5], ["B", "4g", 0.3802, 0.8802, 0], ["As", "2a", 0, 0, 0]], "relaxed_in": "r²SCAN", "starting_structure": "a calculated one from the Alexandria database"}, "values": {"plasma_frequency_eV": 3.6, "rms_fermi_velocity_1e5_m_per_s": 3.45, "resistivity_times_mean_free_path_1e-16_ohm_m2": 13.9, "lowest_plasma_frequency_eV": 3.06, "highest_plasma_frequency_eV": 4.49, "resistivity_times_mean_free_path_along_best_axis_1e-16_ohm_m2": 9.82, "resistivity_times_mean_free_path_along_worst_axis_1e-16_ohm_m2": 17.6}, "ground_state": {"method": "r²SCAN", "program": "dft", "energy_above_hull_meV_per_atom": 110, "magnetic_order": "none"}, "notes_on_the_results": {"notes": ["The plasma frequency is 3.06 eV in the ab plane and 4.49 along c, with a root mean square of 3.60. On their own k-mesh, these sums have 0.46 states per eV and atom at the Fermi level.", "The resistivity times λ is 17.6 × 10⁻¹⁶ Ω m² in the ab plane and 9.82 along c, with a harmonic mean of 13.9."]}, "run_times": {"this_property": ["r²SCAN single point with band energies, 5 runs (20 atoms, 224 k-points): from 16 s (bands at 50 k-points) to 95 s (bands at 320 k-points) on 16 vCPUs (Intel Xeon), summing to 4.0 min.", "BoltzTraP2, band interpolation and Boltzmann transport, 3 runs (20 atoms, 10 bands): from 3 s (50 irreducible k-points) to 5 s (112 irreducible k-points) on 4 vCPUs (AMD EPYC), summing to 12 s.", "Together these used 65 vCPU-minutes."]}}